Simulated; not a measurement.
{"formula": "Sb2Se3", "space_group": "R-3m", "property": "barrier to an ion's migration", "of": {"ion": "Sb", "charge": 3, "mechanism": "vacancy", "path": "the easiest"}, "method": {"name": "r²SCAN+rVV10 in a supercell, on paths from nudged elastic bands in the learned potential PET-MAD", "program": "The DFT code, with UPET 0.3.1 and ASE 3.30 for the paths", "known_error": ""}, "notes": ["The barrier is the least energy, above the lowest form of one isolated vacancy, at which the hops that were found join into an endless path. The energy to make the vacancy, its binding to other defects, and zero-point motion are left out.", "The potential's own figures and the size corrections come from structures that the learned potential PET-MAD relaxed and DFT didn't. The potential was trained on r²SCAN, and has no notion of charge.", "Each energy has its own size correction, for the strain between the defect and its periodic copies, which the potential finds in a cell of 320 atoms. By a sum over point charges, the charge's interaction with its copies makes the barrier too high by about 0.8 eV divided by the static permittivity, which wasn't calculated.", "The search follows a limited number of forms and hops, and can miss a lower path.", "Fixed settings of the search for hops, unless a run says otherwise: BFGS relaxes the defect's forms to 0.015 eV/Å or for 150 steps, whichever comes first. Each hop is first relaxed halfway along, in up to 5 of the roomiest ways past the atoms in between. Only hops that may bear on a barrier, and a few more, get a band, by one of those ways. Another way gets one only if its middle lies below that band's top, so a lower way can be missed. A band starts with 5 to 9 images between its ends, and has springs of 1 eV/Å² and the improved tangent. FIRE moves it to 0.3 eV/Å or for 25 steps, and then, with its top image climbing and looser limits for the others, to 0.04 eV/Å or for 80 steps. A band that passes a resting place is split there. A top image that hasn't settled is then moved on its own, by BFGS. A hop is given up if its ends relax to other places, if over 0.12 eV/Å is left on its top image, or if an atom jumps over 2.2 Å between images. In a larger cell BFGS relaxes each form and saddle to 0.01 eV/Å or for 110 steps, with a saddle kept from moving along its unstable mode, or along its band if none is found. It counts as lost there if its fastest atom's distance to one of its 4 nearest neighbours changes by over 0.3 Å. Any band still running 120 minutes into the search is stopped, and so is any relaxation at 180 minutes.", "Fixed settings of the denser bands in PET-MAD: up to 12 hops that still have no saddle, and may decide the easiest path or the barrier that was asked for, get such bands from two starts, and keep the lower. Those have 7 to 35 images between their ends, whatever number the run has set, and springs of 5 eV/Å². FIRE moves them whole for up to 250 steps, and only then do their top images climb, by BFGS. They are given up 220 minutes into the search, and in this potential the search's other two limits on time are 180 minutes longer than usual.", "Fixed settings of DFT's correction of a hop: it takes up to 10 quasi-Newton steps, which start from the potential's force constants and move no atom over 0.2 Å. They end once the next is predicted to change the energy by under 0.02 eV, or 0.06 after the last that is allowed, and that change is added. A saddle whose first forces reach 0.15 eV/Å (rms) is also tested by a step off it, if any step is left.", "The values leave out spin–orbit coupling.", "The remaining notes are on the crystal's structure and ground state.", "With spin–orbit coupling a gap in r²SCAN+rVV10 is usually too narrow, so it needn't be nearer the real one than the gap without."], "caution": "Some of these results are doubtful; see the notes after them.", "values": {"barrier_eV": 1.04, "path_crosses_the_crystal": "in the ab plane", "hops_calculated_in_DFT": [{"between": "two Sb sites", "length_Å": 4.03, "direction": "along a", "saddle_above_the_lowest_form_eV": 1.04}], "neighbours_of_the_moving_ion": {"at_the_limiting_saddle": "3 Se at 2.54 to 2.70 Å, 1 more Se at 3.00 Å and 2 Sb at 3.43 to 3.69 Å", "nearest_other_atom_there": "Se at 3.98 Å", "nearest_Se_there_had_they_not_moved": "1.74 to 3.10 Å", "nearest_Se_when_it_is_on_its_lattice_site": "6 at 2.79 to 2.99 Å"}, "size_correction_in_the_barrier_eV": 0.0, "by_the_learned_potential_alone": {"barrier_eV": 1.25, "energies_along_the_limiting_hop_without_size_correction_eV": [0.0, 0.24, 1.03, 1.2, 1.26, 1.21, 0.86, 0.19, 0.0], "limiting_hop_bows_by_Å": 0.5}}, "structure": {"cell": {"a": 4.03, "c": 28.992}, "sites": [["Sb", "6c", 0, 0, 0.3981], ["Se", "3a", 0, 0, 0], ["Se", "6c", 0, 0, 0.2153]], "relaxed_in": "r²SCAN+rVV10", "starting_structure": "a calculated one from the Open Quantum Materials Database"}, "ground_state": {"method": "r²SCAN+rVV10", "program": "dft", "energy_above_hull_meV_per_atom": 17, "magnetic_order": "none"}, "notes_on_the_results": {"notes": ["The supercell has 80 atoms and repeats every 13.4 Å, with the crystal's lattice held. The vacancy is made by removing Sb³⁺, against a uniform background charge, so no polaron goes with it. The crystal's gap is too narrow to tell whether the vacancy keeps that charge, or passes some of it to the bands.", "On the potential's vacancy and saddle, r²SCAN+rVV10 found forces of 0.11 eV/Å (rms). Relaxing them in r²SCAN+rVV10 moved atoms by up to 0.09 Å. That took 1 step for the vacancy and 1 step for the saddle.", "Of 4 candidate hops, the potential has a finished band for 3. With no correction for the cell's size, it has the limiting hop's top at 1.26 eV. The lowest hops that this calculation left to the potential are one of 5.91 Å along c, with its top at 1.58 eV; one of 4.42 Å, at 2.03 eV. Those with no finished band include one of 5.98 Å, whose roughly relaxed middle lies at 3.59 eV.", "Joining hops into one network in all three directions takes 1.70 eV without a size correction, by a calculation that rests partly on structures which only the potential relaxed.", "To the potential this lattice is squeezed, with a mean pressure of 1.0 GPa, which can shift its own values.", "In the supercell the potential has 1.26 eV for the saddle that limits its own easiest path, and on the same structures, with no atom moved, a second potential, PET-OMat, has 1.30 eV.", "The remaining notes are on the crystal's structure and ground state.", "The crystal lies 17 meV per atom above another structure of this formula, a measured one (COD 1537807) in space group Pnma, whose strongest bonds, judged by their lengths, form chains.", "In r²SCAN+rVV10, a gap as narrow as this crystal's is often half the real one, or less."]}, "run_times": {"this_property": ["The learned potential PET-MAD, relaxations and nudged elastic bands for a vacancy's hops, then single points of the smaller cell in PET-OMat (79 atoms, at least 3 paths, minima and saddles relaxed again with 319 atoms): 4.6 min on 16 vCPUs (AMD EPYC).", "The learned potential PET-MAD, finite-difference Hessian to precondition DFT's steps, 2 runs (79 atoms): 50 to 52 s each on 4 vCPUs (AMD EPYC).", "r²SCAN+rVV10 single point, 4 runs (79 atoms, 4 k-points, charged cell): 18 to 41 s each on 16 vCPUs (AMD EPYC), summing to 1.9 min.", "Together these used 1.8 vCPU-hours."]}}